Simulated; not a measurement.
{"formula": "NiPd(BO3)2", "space_group": "R-3", "property": "orbital make-up of the electronic states", "method": {"name": "r²SCAN+U (U = 2.4 eV on Ni), with Löwdin's projections of the states", "program": "our DFT code", "known_error": "In our tests on eleven compounds of Cr to Ni, VASP's U, which acts on other orbitals than our DFT code's, gave the d states 1 to 9 points more of the valence edge, in one made the lowest empty state another band's, and moved the d states' centre up by up to 0.4 eV and the anion's p down by up to 0.6 in the five where those were compared, while another choice of orbitals often changes a share by 10 to 60% of itself."}, "notes": ["Our DFT code projects the states on free atoms' orbitals, made orthogonal by Löwdin's method, and our own script averages over energy, so counts and shares are approximate.", "A shell's centre is the mean energy of the middle 80% of its filled states, over all its element's atoms, and its marks are the means around their 10% and 90% points. Its count includes its share of the bonds, so a formally empty shell has one too.", "What a shell has below the lowest energy that is counted, as in the 2s bands of N, O and F, is left out, so its count can be short.", "Energies are from the valence-band top, and states are counted down to −12 eV. A shell may have gaps between its marks, so its centre is a mean and needn't be a level. Weight in a distant band can pull a mark far out, and the centre too.", "The U lowers the filled states of the shell that it acts on and raises the empty ones, so these figures depend on its size.", "The shares of the highest filled and the lowest empty state are means over any states that are degenerate with them. Those within 0.3 eV can differ, since a flatter band nearby can outweigh that state.", "The rest of the states lies in shells that aren't named, such as most elements' outer s, or in no orbital, as between the atoms. Most metals' empty p shells aren't projected on, so their neighbours' counts and shares take in part of that weight.", "The remaining notes are on the crystal's structure and ground state.", "In our tests on oxides of divalent Mn or Ni, the gap in r²SCAN with a U was mostly too narrow, by up to 1.8 eV.", "r²SCAN+U can choose the wrong magnetic order, or give one to a crystal that really has none."], "values": {"filled_shells": {"Ni 3d": {"electrons_per_atom": 8.2, "centre_eV": -2.49, "lower_mark_eV": -5.3, "upper_mark_eV": -0.8}, "Pd 4d": {"electrons_per_atom": 7.9, "centre_eV": -3.62, "lower_mark_eV": -6.9, "upper_mark_eV": -0.8}, "B 2p": {"electrons_per_atom": 1.0, "centre_eV": -5.09, "lower_mark_eV": -6.9, "upper_mark_eV": -1.6}, "O 2p": {"electrons_per_atom": 4.9, "centre_eV": -3.61, "lower_mark_eV": -6.9, "upper_mark_eV": -0.6}}, "shares_within_0.3_eV_of_the_valence_band_top_percent": {"O 2p": 70, "Pd 4d": 18, "Ni 3d": 9, "B 2p": 1, "the rest": 2}, "shares_within_0.3_eV_of_the_conduction_band_bottom_percent": {"O 2p": 44, "Pd 4d": 43, "Ni 3d": 3, "B 2p": 2, "the rest": 8}, "shares_of_the_highest_filled_state_percent": {"O 2p": 73, "Pd 4d": 18, "Ni 3d": 7, "B 2p": 1, "the rest": 2}, "shares_of_the_lowest_empty_state_percent": {"Pd 4d": 43, "O 2p": 39, "Ni 3d": 6, "B 2p": 3, "the rest": 9}}, "structure": {"cell": {"a": 4.63, "c": 14.526}, "sites": [["Ni", "3a", 0, 0, 0], ["Pd", "3b", 0, 0, 0.5], ["B", "6c", 0, 0, 0.2454], ["O", "18f", 0.003, 0.298, 0.2477]], "relaxed_in": "r²SCAN+U (U = 2.4 eV on Ni)", "starting_structure": "a guess, made by putting other elements into another crystal's structure, and relaxing or resizing it with learned potentials"}, "ground_state": {"method": "r²SCAN+U", "program": "our DFT code", "energy_above_hull_meV_per_atom": 0, "magnetic_order": "antiferromagnetic"}, "run_times": {"this_property": ["Our DFT code, r²SCAN+U single point with density of states (20 atoms, 120 k-points, 1,092-point k-mesh for the density of states, spin-polarised): 89 s on 16 vCPUs (AMD EPYC)."]}}